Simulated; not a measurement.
{"formula": "VNiB", "space_group": "Cmcm", "property": "optical response and colour of a metal", "method": {"name": "r²SCAN", "program": "dft", "known_error": "In our tests on 21 metals, its reflectance near 633 nm missed the measured one by 4 percentage points in the median, but by 19 to 28 in copper, TiN and AuAl₂, and in an earlier test by 38 in VN."}, "notes": ["The spectrum is that of independent particles, without local fields or spin–orbit coupling. The free electrons' damping isn't calculated, but taken as 0.1 eV. The transitions between bands are smeared by 0.1 eV, and their lifetimes, which would smooth peaks and dips, are left out.", "A reflectance is a flat surface's at normal incidence, and the colour is that of its mirror reflection in daylight. They and ε are means over polarisations. The film is free-standing and has that mean ε, and the sunlight is AM1.5G. The sphere is far smaller than the wavelength, and a value for a range is a mean over photon energy.", "The lowest plasmon is taken as the first energy at which ε₁ rises through zero with an ε₂ under 2, or under 5 if that zero is sharp. The strongest peak of energy loss can lie far higher. Over 8 eV ε₁ often grazes zero, so the plasmon can be many eV wide, and another zero could have counted. Its energy hasn't been tested against measurement."], "structure": {"cell": {"a": 3.043, "b": 12.727, "c": 2.934}, "sites": [["V", "4c", 0, 0.0939, 0.25], ["Ni", "4c", 0, 0.298, 0.25], ["B", "4c", 0, 0.4635, 0.25]], "relaxed_in": "r²SCAN", "starting_structure": "a calculated one, made by putting other elements into a structure from the Materials Project or the Crystallography Open Database and relaxing it with the learned potential PET-OMat"}, "values": {"unscreened_plasma_energy_of_free_electrons_eV": 3.48, "least_unscreened_plasma_energy_over_polarisations_eV": 2.3, "polarisation_of_plasmon_and_onset": "along a", "lowest_plasmon_eV": 11.96, "interband_onset_eV": null, "reflectance_percent": {"450 nm": 59, "550 nm": 57, "633 nm": 56, "650 nm": 57}, "permittivity_at_633_nm": {"ε1": 2.3, "ε2": 25}, "interband_ε2": {"0.5 eV": 59, "0.75 eV": 54, "1 eV": 48, "1.25 eV": 46, "1.5 eV": 39, "2 eV": 25, "3 eV": 19, "5 eV": 8.8}, "colour_CIELAB": {"L*": 80, "a*": -1, "b*": -2, "C*": 2}, "sunlight_absorbed_by_an_opaque_piece_percent": 38, "daylight_through_a_10_nm_film_percent": 16, "width_of_hyperbolic_range_eV": 0.0, "absorption_of_a_small_sphere_in_water_um2_per_um3": {"400 to 700 nm": 11, "700 to 1350 nm": 3.5}, "mean_interband_ε2_from_800_to_2500_nm": 49}, "ground_state": {"method": "r²SCAN", "program": "dft", "energy_above_hull_meV_per_atom": 43, "magnetic_order": "none"}, "notes_on_the_results": {"notes": ["The free electrons' plasma energy is 3.48 eV (4.1 along a, 2.3 along b and 3.8 along c). The plasmon is given for light polarised along a, where the crystal conducts best. That polarisation's ε₁ first rises through zero at 1.07 eV, but with an ε₂ of 43 that is too damped to count as a plasmon. The lowest zero that is sharp, or has little loss, is the plasmon at 11.96 eV.", "For light polarised along a, the ε₂ of the transitions between bands is already over 1 at 0.3 eV, the lowest energy that is looked at, so no onset is given. A clear window, in which it stays under 1 just above the plasmon, is looked for only where the plasmon lies under 5 eV.", "At 633 nm, by axis, ε is 0.96 + 20i along a, 8.5 + 34i along b and −2.5 + 22i along c. Depending on the polarisation, it reflects 53% along a, 59% along b and 57% along c, a contrast of 6 points.", "The absorption of a small sphere of it in water has no strong, clear peak between 0.5 and 5 eV, but rises to 60 μm² per μm³ by 5 eV. The sphere's plasmon needs ε₁ near −3.5 and a small ε₂.", "From 0.3 eV, the lowest energy that is looked at, to 2.13 eV, ε₁ is negative for one polarisation and positive for another, and that is the widest of several such stretches. But to count as hyperbolic it has to be larger in size than ε₂ in both, and no such range is 0.05 eV wide. Within that stretch it comes nearest at 0.40 eV, where ε is −54 + 102i along a, 22 + 42i along b and −33 + 105i along c."]}, "run_times": {"this_property": ["r²SCAN single point with independent-particle optics (6 atoms, 1,024 k-points, 256-point k-mesh for the optics, 77 bands, k·p interpolation between the k-points): 2.0 min on 4 vCPUs (Intel Xeon)."]}}